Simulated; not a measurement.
{"formula": "Mn5TiO12", "space_group": "C2/m", "property": "magnetic ordering temperature, exchange couplings and magnons", "method": {"name": "r²SCAN+U+rVV10 (U = 1.7 eV on Mn and 1.4 eV on Ti) fit to collinear orders' energies, with a classical Monte Carlo", "program": "The DFT code and UppASD 6.0.2", "known_error": "On oxides and fluorides with a U it was mostly too low, and came within a quarter of the measured ordering temperature for 7 of 9 in our first test but only 1 of 11 in a second, where it gave 0.1 to 2 times the measured one, and it was far too high for a ferromagnetic iodide."}, "notes": ["The couplings are from the energies of collinear orders, with the relaxed crystal held. 48 runs were made, in cells of up to 36 atoms. The k-meshes have 24 to 48 points.", "The Curie–Weiss temperature is much rougher than an ordering temperature, and can have the wrong sign where couplings compete.", "A coupling's neighbours are the number of such pairs that an atom of its first site has, on average.", "With the same couplings, quantum spins S would have mean-field and Curie–Weiss temperatures (S + 1)/S times as large as these classical ones.", "With a U the couplings and magnons may still be too strong. Classical spins order too low, which can hide that in the temperature.", "An element's sites are numbered as they come in the structure.", "The remaining notes are on the crystal's structure and ground state.", "In our tests on oxides, the gap in r²SCAN with a U missed measured ones by 0.5 eV on average, and was about as often too wide as too narrow.", "r²SCAN+U+rVV10 can choose the wrong magnetic order, or give one to a crystal that really has none."], "values": {"curie_temperature_K": 69, "mean_field_temperature_K": 160, "curie_weiss_temperature_K": 140, "model_keeps_the_order": true, "magnon_bandwidth_meV": 45, "spin_wave_stiffness_meV_Å2": 19, "exchange_stiffness_pJ_per_m": 0.59, "mean_spins_with_what_they_induce_μB": {"Mn1": 3.0, "Mn2": 3.0, "Mn3": 3.0}, "chief_couplings": [{"pair": "Mn1–Mn2", "distance_Å": 2.88, "neighbours": 2, "J_meV": 7.9}, {"pair": "Mn1–Mn2", "distance_Å": 2.88, "neighbours": 4, "J_meV": 7.8}, {"pair": "Mn1–Mn2", "distance_Å": 5.77, "neighbours": 4, "J_meV": -2.3}, {"pair": "Mn2–Mn2", "distance_Å": 2.88, "neighbours": 2, "J_meV": 7.9}, {"pair": "Mn2–Mn2", "distance_Å": 2.88, "neighbours": 1, "J_meV": 7.8}, {"pair": "Mn2–Mn2", "distance_Å": 4.99, "neighbours": 6, "J_meV": 0.5}, {"pair": "Mn2–Mn2", "distance_Å": 5.77, "neighbours": 1, "J_meV": -4.4}, {"pair": "Mn3–Mn3", "distance_Å": 2.88, "neighbours": 2, "J_meV": 8.5}, {"pair": "Mn3–Mn3", "distance_Å": 2.88, "neighbours": 1, "J_meV": 8.4}, {"pair": "Mn3–Mn3", "distance_Å": 4.99, "neighbours": 4, "J_meV": 0.5}, {"pair": "Mn3–Mn3", "distance_Å": 4.99, "neighbours": 2, "J_meV": 0.43}, {"pair": "Mn3–Mn3", "distance_Å": 5.77, "neighbours": 2, "J_meV": -1.5}, {"pair": "Mn1–Mn3", "distance_Å": 4.72, "neighbours": 4, "J_meV": 0.17}, {"pair": "Mn1–Mn3", "distance_Å": 6.24, "neighbours": 4, "J_meV": 0.08}, {"pair": "Mn2–Mn3", "distance_Å": 4.72, "neighbours": 2, "J_meV": 0.16}, {"pair": "Mn2–Mn3", "distance_Å": 4.72, "neighbours": 2, "J_meV": 0.14}, {"pair": "Mn2–Mn3", "distance_Å": 5.53, "neighbours": 2, "J_meV": 0.05}, {"pair": "Mn2–Mn3", "distance_Å": 6.24, "neighbours": 2, "J_meV": 0.07}, {"pair": "Mn2–Mn3", "distance_Å": 6.24, "neighbours": 6, "J_meV": 0.05}, {"pair": "Mn1–Mn1", "distance_Å": 4.99, "neighbours": 2, "J_meV": 0.45}, {"pair": "Mn1–Mn1", "distance_Å": 4.99, "neighbours": 4, "J_meV": 0.4}]}, "structure": {"cell": {"a": 4.995, "b": 8.651, "c": 8.984, "beta": 100.67}, "sites": [["Mn", "2a", 0, 0, 0], ["Mn", "4g", 0, 0.3332, 0], ["Mn", "4h", 0, 0.1667, 0.5], ["Ti", "2d", 0, 0.5, 0.5], ["O", "4i", 0.1945, 0, 0.6085], ["O", "4i", 0.3689, 0, 0.1065], ["O", "8j", 0.1313, 0.1667, 0.8939], ["O", "8j", 0.2069, 0.3292, 0.6085]], "relaxed_in": "r²SCAN+U+rVV10 (U = 1.7 eV on Mn and 1.4 eV on Ti)", "starting_structure": "a calculated one from the Alexandria database"}, "ground_state": {"method": "r²SCAN+U+rVV10", "program": "dft", "energy_above_hull_meV_per_atom": 104, "magnetic_order": "ferromagnetic"}, "notes_on_the_results": {"notes": ["They are fitted to E = −Σ J e·e over pairs of unit vectors, so a positive J favours parallel spins. There are 27 couplings, out to 6.2 Å, which take in those of longer bonds. Of the couplings, 3 are too small to tell from none, and taken as none. The fit has no separate term for 3 bonds within that reach, the shortest at 5.77 Å, so their couplings are either missing or taken in by others. The fit misses the energies by 0.07 meV per spin, where those energies span 28 meV per spin.", "All of one atom's couplings add up to: Mn1 +41.6, Mn2 +42.6, Mn3 +27.0 meV.", "In the model this order is stable against every small turn, so no spiral, canting or other order lies lower.", "The magnons are from linear spin-wave theory without anisotropy. Their stiffness is the geometric mean of three principal values that run from 8.4 to 28 meV Å²."]}, "run_times": {"this_property": ["r²SCAN+U+rVV10 single point, 8 runs (18 atoms, 48 k-points, spin-polarised): 13 to 27 s each on 4 vCPUs (AMD EPYC), summing to 2.6 min.", "r²SCAN+U+rVV10 single point, 40 runs (36 atoms, spin-polarised): from 9 s to 28 s (both of those: 24 k-points) on 16 vCPUs, summing to 12 min.", "UppASD, classical Heisenberg Monte Carlo temperature scan with the model's ground state and spin waves (5 spins and 70 couplings per cell, supercells of some thousands of spins): 30 s on 16 vCPUs (AMD EPYC).", "Together these used 3.5 vCPU-hours."]}}